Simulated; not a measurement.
{"material": "PbZr₀.₂₅Sn₀.₇₅O₃/BaZrO₃ on BaSn₀.₇₅Ti₀.₂₅O₃(001)", "family": "junctions of perovskite oxides", "design": {"substrate": "BaSn0.75Ti0.25O3", "face": "001", "first": "PbZr0.25Sn0.75O3", "second": "BaZrO3"}, "junction": "PbZr₀.₂₅Sn₀.₇₅O₃/BaZrO₃ on BaSn₀.₇₅Ti₀.₂₅O₃(001)", "structure": "perovskite", "substrate": "BaSn₀.₇₅Ti₀.₂₅O₃", "face": "(001)", "method": {"program": "dft", "version": "0.2.0 for most permittivities and relaxations of superlattices", "settings": "PAW at 520 eV. Each layer is relaxed in r²SCAN as a strained bulk crystal. Its band edges are those of a dielectric-dependent hybrid, which is PBE0 with its share of exact exchange set once to the inverse of the layer's electronic permittivity in r²SCAN. r²SCAN adds the shifts from a finer k-mesh and from spin–orbit coupling. The potentials at the atoms of an r²SCAN superlattice line up the two layers, whose middles are held while the interfaces relax, and the barriers are the mean of its two interfaces'."}, "check_against_measurements": {"summary": "The barrier for holes was compared with five measured junctions (Schafranek et al., 2011; Treske et al., 2015; Baniecki et al., 2017; Kim et al., 2019; Hoffmann et al., 2026), which are too few for a verdict. Two of the five are photoemission values that their authors think 0.3 and 0.4 eV too small, and two more junctions were left out since laboratories disagree. Its mean error was 0.58 eV in a value, more than the measured values' mean size of 0.34 eV, and 0.43 eV in a change between two junctions, which beats predicting no change (0.73 eV) only through one of the five. Two barriers calculated as 1.1 eV were measured as 0.16 and 0.30 eV, and one calculated as −0.54 eV as 0.15 eV. HSE06, which hadn't been chosen beforehand, did better on the same five, with 0.37 eV in a value and 0.16 eV in a change. The barrier for electrons did worse than predicting no change, with a mean error of 1.2 eV on six junctions, whose values were derived from valence offsets and gaps, or from tunnelling fits that their authors call underestimates (Kim et al., 2017 and 2019; Cho et al., 2021). Alloys and the gaps are unchecked.", "properties": {"barrier for holes": {"bar": "missed, with too few cases, an error in a change of 0.43 eV, against a bar of 0.35 and 0.73 for predicting no change, and an error in a value of 0.58 eV, against a bar of 0.17", "least_change_taken_as_resolved": "0.75 eV"}}, "failed": {"barrier for electrons": "an error in a change of 0.83 eV, against a bar of 0.13 and 0.27 for predicting no change"}}, "warnings": "An alloy is one small ordered cell, the interfaces are undoped, and the atoms don't vibrate. Whether a layer could be grown, or would relax its strain, separate or take another structure, is untested. Each bulk layer keeps a centre of inversion, so a ferroelectric is calculated unpolarised. The superlattice's free planes can polarise. In five junctions with a titanate, barring their moves in the plane changed the r²SCAN line-up by up to 0.05 eV. Relaxed in the DFT code's r²SCAN, eleven alloys' lattice constants lay from 0.1% below to 0.8% above the interpolated ones, so an alloy's strains can be out by that much. Two B cations in equal amounts are in rock-salt order, whose gap may be far from a random alloy's. The layers share an AO plane at one interface and a BO₂ plane at the other, and the barriers are the mean of the two. Those planes leave no charge even where the cations' valences differ, so any electron gas is left out.", "definitions": "The barrier for electrons is the second layer's conduction edge less the first's, and that for holes is the first's valence edge less the second's. Of the four methods, the last is the result, and the only one that the check against measurements speaks of. The substrate only sets the lattice in the plane. Strain is positive under tension, against a lattice that in an alloy is interpolated linearly between calculated ones.", "barriers_from_the_first_layer_into_the_second_eV": {"r²SCAN": {"electrons": 0.306, "holes": 0.405}, "HSE06": {"electrons": 0.407, "holes": 0.614}, "dielectric-dependent hybrid": {"electrons": 0.532, "holes": 0.818}, "that hybrid with spin–orbit coupling": {"electrons": 0.803, "holes": 0.803}}, "calculated_alignment": "straddling (type I)", "layers": [{"material": "PbZr₀.₂₅Sn₀.₇₅O₃", "is_an_ordered_model_of_an_alloy": true, "strains_along_the_cell_vectors_in_the_plane_percent": [0.22, 0.22], "principal_strains_in_the_plane_percent": [0.22, 0.22], "strain_along_the_growth_percent": -0.43, "mean_bonds_A": {"Zr–O": 2.093, "Sn–O": 2.069}, "mean_B_O_B_angles_degrees": {"in the plane": 160.8, "across the plane": 159.1}, "electronic_permittivity_r2scan": 5.63, "share_of_exact_exchange": 0.178, "orbitals_of_the_edges_r2scan": {"valence": {"O 2p": 0.769, "Pb 6s": 0.218}, "conduction": {"O 2s": 0.156, "O 2p": 0.198, "Zr 4d": 0.025, "Sn 5s": 0.141, "Pb 6s": 0.008, "Pb 6p": 0.469}}, "gap_eV": {"r²SCAN": 3.13, "HSE06": 3.802, "dielectric-dependent hybrid": 3.969, "that hybrid with spin–orbit coupling": 3.689}, "structure_before_relaxing_A": {"symbols": ["O", "O", "O", "O", "O", "O", "O", "O", "O", "O", "O", "O", "Zr", "Sn", "Sn", "Sn", "Pb", "Pb", "Pb", "Pb"], "cell": [[5.794, 0.0, 0.0], [0.0, 5.794, 0.0], [0.0, 0.0, 8.16399]], "positions": [[1.30365, 1.59335, -0.204114], [4.20065, 1.30365, 0.204114], [1.59335, 4.49035, -0.204114], [4.49035, 4.20065, 0.204114], [0.28968, 0.0, 2.040997], [2.60732, 2.897, 2.040997], [1.30365, 1.59335, 4.286109], [4.20065, 1.30365, 3.877881], [1.59335, 4.49035, 4.286109], [4.49035, 4.20065, 3.877881], [-0.28968, 0.0, 6.122992], [3.18668, 2.897, 6.122992], [0.0, 0.0, 0.0], [2.897, 2.897, 0.0], [0.0, 0.0, 4.081995], [2.897, 2.897, 4.081995], [2.897, 0.0, 2.040997], [0.0, 2.897, 2.040997], [2.897, 0.0, 6.122992], [0.0, 2.897, 6.122992]]}, "structure_after_relaxing_A": {"symbols": ["O", "O", "O", "O", "O", "O", "O", "O", "O", "O", "O", "O", "Zr", "Sn", "Sn", "Sn", "Pb", "Pb", "Pb", "Pb"], "cell": [[5.794, 0.0, 0.0], [0.0, 5.794, 0.0], [-0.005137, 0.017866, 8.139975]], "positions": [[1.344084, 1.591693, 7.858668], [4.212484, 1.344125, 0.282237], [1.576379, 4.467741, 7.857738], [4.444779, 4.220173, 0.281307], [0.345281, 0.02051, 2.062313], [2.496789, 2.956019, 2.05016], [1.310497, 1.594761, 4.378899], [4.201748, 1.322428, 3.753278], [1.587116, 4.489439, 4.386697], [4.478366, 4.217105, 3.761076], [5.443582, -0.002644, 6.077662], [3.292074, 2.855847, 6.089814], [0.0, 0.0, -0.0], [2.897, 2.897, -0.0], [-0.002568, 0.008933, 4.069987], [2.894432, 2.905933, 4.069987], [2.95764, -0.074239, 2.045316], [-0.054862, 2.845088, 2.049351], [2.831223, 0.092105, 6.094659], [0.049726, 2.966778, 6.090624]]}}, {"material": "BaZrO₃", "is_an_ordered_model_of_an_alloy": false, "strains_along_the_cell_vectors_in_the_plane_percent": [-2.57, -2.57], "principal_strains_in_the_plane_percent": [-2.57, -2.57], "strain_along_the_growth_percent": 1.75, "mean_bonds_A": {"Zr–O": 2.09}, "mean_B_O_B_angles_degrees": {"in the plane": 165.2, "across the plane": 179.9}, "electronic_permittivity_r2scan": 4.51, "share_of_exact_exchange": 0.222, "orbitals_of_the_edges_r2scan": {"valence": {"O 2p": 0.985, "Ba 5p": 0.006}, "conduction": {"O 2p": 0.012, "Zr 4d": 0.987}}, "gap_eV": {"r²SCAN": 3.841, "HSE06": 4.823, "dielectric-dependent hybrid": 5.32, "that hybrid with spin–orbit coupling": 5.294}, "structure_before_relaxing_A": {"symbols": ["O", "O", "O", "O", "O", "O", "O", "O", "O", "O", "O", "O", "Zr", "Zr", "Zr", "Zr", "Ba", "Ba", "Ba", "Ba"], "cell": [[5.794, 0.0, 0.0], [0.0, 5.794, 0.0], [0.0, 0.0, 8.542553]], "positions": [[1.30365, 1.59335, -0.213572], [4.20065, 1.30365, 0.213572], [1.59335, 4.49035, -0.213572], [4.49035, 4.20065, 0.213572], [0.289689, 0.0, 2.135638], [2.607311, 2.897, 2.135638], [1.59335, 1.30365, 4.484848], [4.49035, 1.59335, 4.057704], [1.30365, 4.20065, 4.484848], [4.20065, 4.49035, 4.057704], [-0.289689, 0.0, 6.406914], [3.186689, 2.897, 6.406914], [0.0, 0.0, 0.0], [2.897, 2.897, 0.0], [0.0, 0.0, 4.271276], [2.897, 2.897, 4.271276], [2.897, 0.0, 2.135638], [0.0, 2.897, 2.135638], [2.897, 0.0, 6.406914], [0.0, 2.897, 6.406914]]}, "structure_after_relaxing_A": {"symbols": ["O", "O", "O", "O", "O", "O", "O", "O", "O", "O", "O", "O", "Zr", "Zr", "Zr", "Zr", "Ba", "Ba", "Ba", "Ba"], "cell": [[5.794, 0.0, 0.0], [0.0, 5.794, 0.0], [0.0, 0.000766, 8.557158]], "positions": [[1.260113, 1.637666, 8.556827], [4.157113, 1.260099, 0.000331], [1.636887, 4.534666, 8.556827], [4.533887, 4.157099, 0.000331], [0.000989, 0.000191, 2.13929], [2.896011, 2.897191, 2.13929], [1.636887, 1.260482, 4.27891], [4.533887, 1.637284, 4.278248], [1.260113, 4.157482, 4.27891], [4.157113, 4.534284, 4.278248], [5.793011, 0.000574, 6.417869], [2.897989, 2.897574, 6.417869], [-0.0, -0.0, 0.0], [2.897, 2.897, -0.0], [0.0, 0.000383, 4.278579], [2.897, 2.897383, 4.278579], [2.897564, 0.000191, 2.13929], [-0.000564, 2.897191, 2.13929], [2.896436, 0.000574, 6.417869], [0.000564, 2.897574, 6.417869]]}}], "superlattice": {"thicknesses_A": {"BaZrO₃": 23.5, "PbZr₀.₂₅Sn₀.₇₅O₃": 26.5}, "atoms_held": [1, 3, 6, 8, 11, 14, 17, 20, 23, 26, 29, 31, 34, 36, 39, 42, 45, 48, 51, 53, 56, 59, 63, 66, 70, 73, 76, 79, 82, 85, 89, 92, 95, 98, 102, 105, 108, 111, 115, 118], "structure_before_relaxing_A": {"symbols": ["O", "O", "O", "O", "O", "O", "O", "O", "O", "O", "O", "O", "O", "O", "O", "O", "O", "O", "O", "O", "O", "O", "O", "O", "O", "O", "O", "O", "O", "O", "O", "O", "O", "Zr", "Zr", "Zr", "Zr", "Zr", "Zr", "Zr", "Zr", "Zr", "Zr", "Zr", "Ba", "Ba", "Ba", "Ba", "Ba", "Ba", "Ba", "Ba", "Ba", "Ba", "Ba", "O", "O", "O", "O", "O", "O", "O", "O", "O", "O", "O", "O", "O", "O", "O", "O", "O", "O", "O", "O", "O", "O", "O", "O", "O", "O", "O", "O", "O", "O", "O", "O", "O", "O", "O", "O", "O", "O", "O", "Zr", "Zr", "Zr", "Sn", "Sn", "Sn", "Sn", "Sn", "Sn", "Sn", "Sn", "Sn", "Sn", "Pb", "Pb", "Pb", "Pb", "Pb", "Pb", "Pb", "Pb", "Pb", "Pb", "Pb", "Pb", "Pb"], "cell": [[5.794, 0.0, 0.0], [0.0, 5.794, 0.0], [-0.016695, 0.060171, 49.987103]], "positions": [[1.243418, 1.697071, 49.986772], [1.260113, 1.637666, 8.556827], [1.260113, 1.638432, 17.113985], [4.157113, 1.260865, 8.557489], [4.157113, 1.261631, 17.114647], [1.620192, 4.594071, 49.986772], [1.636887, 4.534666, 8.556827], [1.636887, 4.535432, 17.113985], [4.533887, 4.157865, 8.557489], [4.533887, 4.158631, 17.114647], [0.000989, 5.794191, 2.13929], [0.000989, 5.794957, 10.696448], [0.000989, 5.795723, 19.253606], [2.896011, 2.897191, 2.13929], [2.896011, 2.897957, 10.696448], [2.896011, 2.898723, 19.253606], [1.636887, 1.260482, 4.27891], [1.636887, 1.261248, 12.836068], [1.636887, 1.262014, 21.393226], [4.533887, 1.637284, 4.278248], [4.533887, 1.63805, 12.835406], [4.533887, 1.638816, 21.392564], [1.260113, 4.157482, 4.27891], [1.260113, 4.158248, 12.836068], [1.260113, 4.159014, 21.393226], [4.157113, 4.534284, 4.278248], [4.157113, 4.53505, 12.835406], [4.157113, 4.535816, 21.392564], [-0.000989, 5.794574, 6.417869], [-0.000989, 5.79534, 14.975027], [2.897989, 2.897574, 6.417869], [2.897989, 2.89834, 14.975027], [2.897989, 2.899106, 23.532185], [-0.0, 0.0, -0.0], [-0.0, 5.794766, 8.557158], [-0.0, 5.795532, 17.114316], [2.897, 2.897766, 8.557158], [2.897, 2.898532, 17.114316], [-0.0, 5.794383, 4.278579], [-0.0, 5.795149, 12.835737], [-0.0, 5.795915, 21.392895], [2.897, 2.897383, 4.278579], [2.897, 2.898149, 12.835737], [2.897, 2.898915, 21.392895], [2.897564, 5.794191, 2.13929], [2.897564, 5.794957, 10.696448], [2.897564, 5.795723, 19.253606], [-0.000564, 2.897191, 2.13929], [-0.000564, 2.897957, 10.696448], [-0.000564, 2.898723, 19.253606], [2.896436, 5.794574, 6.417869], [2.896436, 5.79534, 14.975027], [0.000564, 2.897574, 6.417869], [0.000564, 2.89834, 14.975027], [0.000564, 2.899106, 23.532185], [1.347937, 1.5804, 25.285871], [1.3428, 1.598266, 33.425846], [1.337663, 1.616132, 41.565821], [4.2112, 1.350698, 25.849415], [4.206063, 1.368564, 33.98939], [4.200926, 1.38643, 42.129365], [4.212484, 1.344125, 0.282237], [1.580232, 4.456448, 25.284941], [1.575095, 4.474314, 33.424916], [1.569958, 4.49218, 41.564891], [4.443495, 4.226746, 25.848485], [4.438358, 4.244612, 33.98846], [4.433221, 4.262478, 42.128435], [4.444779, 4.220173, 0.281307], [0.343997, 5.821083, 27.629491], [0.33886, 0.044949, 35.769466], [0.333723, 0.062815, 43.909441], [2.495505, 2.962592, 27.617338], [2.490368, 2.980458, 35.757313], [2.485231, 2.998324, 43.897288], [1.309213, 1.601334, 29.946077], [1.304076, 1.6192, 38.086052], [1.298939, 1.637066, 46.226027], [4.200464, 1.329001, 29.320456], [4.195327, 1.346867, 37.460431], [4.19019, 1.364733, 45.600406], [1.585832, 4.496012, 29.953875], [1.580695, 4.513878, 38.09385], [1.575558, 4.531744, 46.233825], [4.477082, 4.223678, 29.328254], [4.471945, 4.241544, 37.468229], [4.466808, 4.25941, 45.608204], [5.447435, 5.780063, 23.504865], [5.442298, 5.797929, 31.64484], [5.437161, 5.815795, 39.784815], [5.432024, 5.833661, 47.92479], [3.29079, 2.86242, 31.656992], [3.285653, 2.880286, 39.796967], [3.280516, 2.898152, 47.936942], [-0.001284, 5.800573, 25.567178], [-0.006421, 5.818439, 33.707153], [-0.011558, 5.836305, 41.847128], [2.895716, 2.903573, 25.567178], [2.890579, 2.921439, 33.707153], [2.885442, 2.939305, 41.847128], [2.897, 2.897, 0.0], [-0.003852, 5.809506, 29.637165], [-0.008989, 5.827372, 37.77714], [-0.014126, 5.845238, 45.917115], [2.893148, 2.912506, 29.637165], [2.888011, 2.930372, 37.77714], [2.882874, 2.948238, 45.917115], [2.956356, 5.726334, 27.612494], [2.951219, 5.7442, 35.752469], [2.946082, 5.762066, 43.892444], [5.737854, 2.851661, 27.616529], [5.732717, 2.869527, 35.756504], [5.72758, 2.887393, 43.896479], [2.835076, 0.080812, 23.521862], [2.829939, 0.098678, 31.661837], [2.824802, 0.116544, 39.801812], [2.819665, 0.13441, 47.941787], [0.048442, 2.973351, 31.657802], [0.043305, 2.991217, 39.797777], [0.038168, 3.009083, 47.937752]]}, "structure_after_relaxing_A": {"symbols": ["O", "O", "O", "O", "O", "O", "O", "O", "O", "O", "O", "O", "O", "O", "O", "O", "O", "O", "O", "O", "O", "O", "O", "O", "O", "O", "O", "O", "O", "O", "O", "O", "O", "Zr", "Zr", "Zr", "Zr", "Zr", "Zr", "Zr", "Zr", "Zr", "Zr", "Zr", "Ba", "Ba", "Ba", "Ba", "Ba", "Ba", "Ba", "Ba", "Ba", "Ba", "Ba", "O", "O", "O", "O", "O", "O", "O", "O", "O", "O", "O", "O", "O", "O", "O", "O", "O", "O", "O", "O", "O", "O", "O", "O", "O", "O", "O", "O", "O", "O", "O", "O", "O", "O", "O", "O", "O", "O", "O", "Zr", "Zr", "Zr", "Sn", "Sn", "Sn", "Sn", "Sn", "Sn", "Sn", "Sn", "Sn", "Sn", "Pb", "Pb", "Pb", "Pb", "Pb", "Pb", "Pb", "Pb", "Pb", "Pb", "Pb", "Pb", "Pb"], "cell": [[5.794, 0.0, 0.0], [0.0, 5.794, 0.0], [-0.016695, 0.060171, 49.987103]], "positions": [[1.39031, 1.598409, 49.949935], [1.260113, 1.637666, 8.556827], [1.265726, 1.63571, 17.093316], [4.157113, 1.260865, 8.557489], [4.168856, 1.276259, 17.123582], [1.51957, 4.468852, 49.938538], [1.636887, 4.534666, 8.556827], [1.634137, 4.534769, 17.089762], [4.533887, 4.157865, 8.557489], [4.523128, 4.171762, 17.116321], [0.085432, 5.790719, 2.154344], [0.000989, 5.794957, 10.696448], [0.038899, 5.783249, 19.239499], [2.81991, 2.91797, 2.154566], [2.896011, 2.897957, 10.696448], [2.849629, 2.902423, 19.245439], [1.638324, 1.264587, 4.314867], [1.636887, 1.261248, 12.836068], [1.650939, 1.237721, 21.447167], [4.527402, 1.628992, 4.25025], [4.533887, 1.63805, 12.835406], [4.542925, 1.647024, 21.252524], [1.264214, 4.161154, 4.327957], [1.260113, 4.158248, 12.836068], [1.230966, 4.128267, 21.398571], [4.170195, 4.527855, 4.259241], [4.157113, 4.53505, 12.835406], [4.136436, 4.545564, 21.344616], [-0.014625, 5.800968, 6.424183], [-0.000989, 5.79534, 14.975027], [2.915991, 2.898317, 6.418786], [2.897989, 2.89834, 14.975027], [3.042376, 2.719941, 23.493662], [0.011688, 0.008343, 0.044016], [0.0, 5.794766, 8.557158], [0.004002, 5.796844, 17.103785], [2.897, 2.897766, 8.557158], [2.893, 2.901861, 17.10548], [0.010062, 5.795904, 4.28986], [0.0, 5.795149, 12.835737], [0.001155, 5.798741, 21.36402], [2.893886, 2.90098, 4.280779], [2.897, 2.898149, 12.835737], [2.904393, 2.912142, 21.370672], [2.909325, 5.800791, 2.138354], [2.897564, 5.794957, 10.696448], [2.902069, 5.80698, 19.246673], [0.001588, 2.901086, 2.137513], [-0.000564, 2.897957, 10.696448], [-0.000606, 2.904969, 19.221665], [2.900522, 5.791711, 6.41763], [2.896436, 5.79534, 14.975027], [-0.001262, 2.894405, 6.418103], [0.000564, 2.89834, 14.975027], [0.010065, 2.910318, 23.480987], [1.29714, 1.596661, 25.458094], [1.3428, 1.598266, 33.425846], [1.330386, 1.627725, 41.602488], [4.156235, 1.271776, 25.730351], [4.206063, 1.368564, 33.98939], [4.193185, 1.381493, 42.112842], [4.280859, 1.403639, 0.184285], [1.613381, 4.473031, 25.333551], [1.575095, 4.474314, 33.424916], [1.581639, 4.506597, 41.585069], [4.494637, 4.14647, 25.723462], [4.438358, 4.244612, 33.98846], [4.444558, 4.257356, 42.10226], [4.412132, 4.278153, 0.140766], [0.308781, 5.758767, 27.645212], [0.33886, 0.044949, 35.769466], [0.30872, 0.061653, 43.920698], [2.536749, 3.02346, 27.627406], [2.490368, 2.980458, 35.757313], [2.519175, 3.049665, 43.902203], [1.254978, 1.647031, 29.881893], [1.304076, 1.6192, 38.086052], [1.168617, 1.771714, 46.114186], [4.144901, 1.266323, 29.350392], [4.195327, 1.346867, 37.460431], [4.070057, 1.25089, 45.717862], [1.634051, 4.533149, 29.932665], [1.580695, 4.513878, 38.09385], [1.700686, 4.654621, 46.158766], [4.537158, 4.153322, 29.392436], [4.471945, 4.241544, 37.468229], [4.592156, 4.135254, 45.772682], [5.546032, 5.833228, 23.481318], [5.448596, 5.796849, 31.648529], [5.437161, 5.815795, 39.784815], [5.496961, 5.895772, 47.931698], [3.285047, 2.844766, 31.663572], [3.285653, 2.880286, 39.796967], [3.197115, 2.797812, 47.953731], [0.030324, 5.775908, 25.571602], [-0.006421, 5.818439, 33.707153], [-0.037149, 5.835511, 41.841164], [2.885307, 2.883787, 25.569402], [2.890579, 2.921439, 33.707153], [2.896386, 2.941391, 41.840611], [2.911014, 2.915425, 0.057062], [-0.017294, 5.798736, 29.64544], [-0.008989, 5.827372, 37.77714], [0.005038, 5.84357, 45.929831], [2.906535, 2.901178, 29.647954], [2.888011, 2.930372, 37.77714], [2.866662, 2.958516, 45.927687], [2.901475, 5.673142, 27.596686], [2.951219, 5.7442, 35.752469], [2.870134, 5.730266, 43.896408], [5.798789, 2.837473, 27.622804], [5.732717, 2.869527, 35.756504], [5.7882, 2.862586, 43.919933], [3.010574, 0.163542, 23.486276], [2.842027, 0.098542, 31.664837], [2.824802, 0.116544, 39.801812], [2.971309, 0.227014, 47.971198], [0.035066, 2.97946, 31.648213], [0.043305, 2.991217, 39.797777], [-0.071856, 2.9955, 47.96829]]}}, "run_times": ["r²SCAN relaxation of a strained layer in the DFT code, 4 runs (20 atoms): 44 to 139 s each on 16 vCPUs (Intel Xeon).", "r²SCAN bands and permittivity of a strained layer in the DFT code, 2 runs (20 atoms): 118 to 140 s each on 16 vCPUs (Intel Xeon).", "r²SCAN, HSE06, dielectric-dependent hybrid and spin–orbit levels of a strained layer in the DFT code, 2 runs (20 atoms): 123 to 406 s each on 16 vCPUs (AMD EPYC, Intel Xeon).", "r²SCAN relaxation of the superlattice (120 atoms): 459 s on 16 vCPUs (Intel Xeon)."]}